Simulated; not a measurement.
{"formula": "CoSnS", "space_group": "P2_1/c", "property": "lattice thermal conductivity", "of": {"temperature_K": 600}, "method": {"name": "the phonons' Boltzmann equation with three-phonon, four-phonon and isotope scattering, and wave-like tunnelling between branches, on forces from r²SCAN", "program": "The DFT code, phono3py 4.13 and FourPhonon 1.3, with our own scripts for the force constants", "known_error": "In our test of r²SCAN near 300 K on 44 crystals that are bonded in three dimensions, it lay typically 13% above single crystals' measured values and 50% above polycrystals', and one in ten was off by a factor of 2."}, "notes": ["The crystal is taken as perfectly ordered, and any mixing of its elements on one kind of site, as in a solid solution, would usually lower the conductivity, and greatly if their masses differ widely.", "The conductivity is a mean over directions, for the perfect lattice as it is at 0 K, whether or not that survives to this temperature.", "The force constants were fitted to the forces in 118 randomly displaced supercells, with Born charges found by perturbation theory with r²SCAN.", "The strongest bonds set the cubic forces' share, which says little of a loosely held atom.", "The carriers' medians are weighted by the heat that each mode carries, and that of the free path needn't be the product of the other two. These medians follow whichever modes still carry the heat, so more scattering can raise them.", "Branches are counted from the lowest at each wavevector.", "The phonons' mesh has 729 wavevectors, and a listed mode's share of the heat is that of all its equivalent wavevectors together. The modes nearest Γ also stand for the longer waves that the mesh misses, so their shares, and those of the lowest frequencies, depend on the mesh.", "Tunnelling between branches is in the conductivity, and is left out of the shares of the heat and of the medians.", "Wavevectors q are in the reciprocal axes of the conventional cell.", "The values leave out spin–orbit coupling.", "The remaining notes are on the crystal's structure and ground state.", "r²SCAN puts the magnetic metals Cr, Fe and Co too low in energy beside many of their compounds, so this crystal's energy above the hull may be too high."], "caution": "The crystal's structure or ground state is in some doubt; see the notes after the results.", "values": {"conductivity_W_per_m_K": 5.8, "conductivity_by_axis_W_per_m_K": {"a": 6.0, "b": 5.6, "c": 6.2}, "principal_conductivities_W_per_m_K": [5.1, 5.6, 6.5], "isotopically_pure_conductivity_W_per_m_K": 5.8, "conductivity_in_100_nm_grains_W_per_m_K": 3.3, "conductivity_by_axis_within_one_100_nm_grain_W_per_m_K": {"a": 3.3, "b": 3.4, "c": 3.5}, "frequency_below_which_heat_is_carried_in_100_nm_grains_cm-1": {"50%": 69, "90%": 140}, "percent_of_heat_by_the_lowest_three_branches_in_100_nm_grains": 78, "lattice_thermal_diffusivity_mm2_per_s": 2.4, "isochoric_heat_capacity_MJ_per_m3_K": 2.44, "heat_carriers": {"median_free_path_nm": 68, "median_speed_km_per_s": 3.2, "median_lifetime_ps": 19, "percent_of_heat_capacity_that_carries_half_the_heat": 0.47}, "frequency_below_which_heat_is_carried_cm-1": {"50%": 52, "90%": 111}, "percent_of_heat_by_frequency_cm-1": {"0 to 40": 35, "40 to 60": 25, "60 to 80": 19, "80 to 100": 9, "100 to 120": 3, "120 to 140": 3, "140 to 160": 1, "over 160": 4}, "percent_of_heat_by_branch": {"1": 36, "2": 24, "3": 27, "4": 2, "5": 2, "6": 0, "7 to 36": 9}, "modes_that_carry_the_most_heat": [{"branch": 3, "at": "q = (1/9, 0, −1/9)", "equivalent_wavevectors": 2, "frequency_cm-1": 40, "speed_km_per_s": 5.3, "lifetime_ps": 69, "percent_of_heat": 3.7}, {"branch": 3, "at": "q = (1/9, 0, 0)", "equivalent_wavevectors": 2, "frequency_cm-1": 39, "speed_km_per_s": 5.7, "lifetime_ps": 48, "percent_of_heat": 2.9}, {"branch": 3, "at": "q = (0, 0, 1/9)", "equivalent_wavevectors": 2, "frequency_cm-1": 38, "speed_km_per_s": 5.7, "lifetime_ps": 45, "percent_of_heat": 2.7}, {"branch": 1, "at": "q = (1/9, 1/9, −1/9)", "equivalent_wavevectors": 4, "frequency_cm-1": 31, "speed_km_per_s": 3.1, "lifetime_ps": 81, "percent_of_heat": 2.5}, {"branch": 3, "at": "q = (0, 1/9, 0)", "equivalent_wavevectors": 2, "frequency_cm-1": 37, "speed_km_per_s": 5.8, "lifetime_ps": 40, "percent_of_heat": 2.5}, {"branch": 1, "at": "q = (0, 0, 1/9)", "equivalent_wavevectors": 2, "frequency_cm-1": 20, "speed_km_per_s": 3.3, "lifetime_ps": 120, "percent_of_heat": 2.4}, {"branch": 3, "at": "q = (1/9, 1/9, 0)", "equivalent_wavevectors": 4, "frequency_cm-1": 52, "speed_km_per_s": 5.5, "lifetime_ps": 24, "percent_of_heat": 2.3}, {"branch": 3, "at": "q = (0, 1/9, 1/9)", "equivalent_wavevectors": 4, "frequency_cm-1": 52, "speed_km_per_s": 5.5, "lifetime_ps": 23, "percent_of_heat": 2.2}], "heat_capacity_weighted_anharmonic_linewidth_percent_of_frequency": 1.8, "cubic_forces_at_classical_thermal_displacements_percent_of_harmonic": 22, "four_phonon_percent_of_heat_carrying_phonons_scattering": 4, "tunnelling_percent_of_conductivity": 3}, "structure": {"cell": {"a": 6.027, "b": 5.924, "c": 6.02, "beta": 112.75}, "sites": [["Co", "4e", 0.1923, 0.0201, 0.192], ["Sn", "4e", 0.3534, 0.6351, 0.1282], ["S", "4e", 0.1436, 0.1373, 0.8278]], "relaxed_in": "r²SCAN", "starting_structure": "a guess, made by putting other elements into another crystal's structure, and relaxing or resizing it with learned potentials"}, "ground_state": {"method": "r²SCAN", "program": "dft", "energy_above_hull_meV_per_atom": 4, "magnetic_order": "none"}, "notes_on_the_results": {"notes": ["The direction of the lowest principal value lies 31° from the normal to b and c.", "The conductivity would be 5% higher without four-phonon scattering, and unchanged in the relaxation-time approximation.", "Our own correction for the longest sound waves, which phono3py's mesh samples poorly, gives 16% of the conductivity.", "The grains' walls are taken to scatter every phonon. The conductivity in grains includes 0.15 W/(m K) of tunnelling, which was calculated again with the walls' scattering added to the modes' widths. The values by axis within one grain include tunnelling.", "By the fitted force constants, the lowest optical mode at Γ is 91 cm⁻¹, with 89% of its kinetic energy on Sn; and the lowest mode of the waves that double the cell, at q = (1/2, 0, 0), is 67 cm⁻¹, moving the atoms mostly along c, with 57% of its kinetic energy on Sn, 25% on Co and 17% on S. A mode can be low because its atoms are heavy, so these shares needn't show which atom is held most loosely.", "A separate calculation of its harmonic spectrum, by frozen waves, found no imaginary mode at its own wavevectors.", "The remaining notes are on the crystal's structure and ground state.", "An estimate puts this formula's other structure higher. It rests on a stored DFT result in the DFT code's r²SCAN+rVV10, shifted by a fit to the scale of the DFT code's r²SCAN. Only the shift depends on a structure that a learned potential relaxed.", "In r²SCAN, a gap as narrow as this crystal's is often half the real one, or less."]}, "run_times": {"this_property": ["Drawing of randomly displaced supercells: 2 s on 4 vCPUs (AMD EPYC).", "r²SCAN single point, 122 runs: from 17 s (36 atoms, 24 k-points) to 2.6 min (60 atoms, 72 k-points) on 16 vCPUs (Intel Xeon), summing to 1.7 h.", "r²SCAN DFPT permittivity and Born charges with their ground state (12 atoms, 192 k-points, further k-points of its own for the field's response): 2.8 min on 16 vCPUs (Intel Xeon).", "phono3py and FourPhonon, phonon Boltzmann transport with three-phonon scattering and randomly sampled four-phonon processes, after a fit of force constants to given forces (12 atoms, 729 three-phonon q-points): 6.2 min on 16 vCPUs (AMD EPYC).", "Together these used 30 vCPU-hours."]}}